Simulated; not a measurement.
{"formula": "ZnMnIn2F6", "space_group": "Fm-3m", "property": "magnetic ordering temperature, exchange couplings and magnons", "method": {"name": "r²SCAN+U (U = 1.7 eV on Mn) fit to collinear orders' energies, with a classical Monte Carlo", "program": "The DFT code and UppASD 6.0.2", "known_error": "On oxides and fluorides with a U it was mostly too low, and came within a quarter of the measured ordering temperature for 7 of 9 in our first test but only 1 of 11 in a second, where it gave 0.1 to 2 times the measured one, and it was far too high for a ferromagnetic iodide."}, "notes": ["The couplings are from the energies of collinear orders, with the relaxed crystal held. 10 runs were made, in cells of up to 40 atoms. The k-meshes have 16 to 36 points.", "The magnons are from linear spin-wave theory without anisotropy.", "The Curie–Weiss temperature is much rougher than an ordering temperature, and can have the wrong sign where couplings compete.", "A coupling's neighbours are the number of such pairs that an atom of its first site has, on average.", "With the same couplings, quantum spins S would have mean-field and Curie–Weiss temperatures (S + 1)/S times as large as these classical ones.", "With a U the couplings and magnons may still be too strong. Classical spins order too low, which can hide that in the temperature.", "The remaining notes are on the crystal's structure and ground state.", "In our tests on five chlorides and bromides, the gap in r²SCAN with a U was up to 1.5 eV too narrow. We have tested no fluoride, whose gap may be several eV too narrow.", "r²SCAN+U can choose the wrong magnetic order, or give one to a crystal that really has none."], "caution": "Some of these results are doubtful; see the notes after them.", "structure": {"cell": {"a": 8.356}, "sites": [["Zn", "4a", 0, 0, 0], ["Mn", "4b", 0.5, 0.5, 0.5], ["In", "8c", 0.25, 0.25, 0.25], ["F", "24e", 0.2451, 0, 0]], "relaxed_in": "r²SCAN+U (U = 1.7 eV on Mn)", "starting_structure": "a calculated one from the Alexandria database"}, "values": {"neel_temperature_K": 2.2, "mean_field_temperature_K": 5.5, "curie_weiss_temperature_K": -15, "model_keeps_the_order": true, "magnon_bandwidth_meV": 1.1, "fastest_magnon_speed_km_per_s": 0.7, "slowest_magnon_speed_km_per_s": 0.14, "mean_spins_with_what_they_induce_μB": {"Mn": 5.0}, "chief_couplings": [{"pair": "Mn–Mn", "distance_Å": 5.91, "neighbours": 12, "spins": "67% opposed", "J_meV": -0.34}, {"pair": "Mn–Mn", "distance_Å": 8.36, "neighbours": 6, "spins": "parallel", "J_meV": 0.01}]}, "ground_state": {"method": "r²SCAN+U", "program": "dft", "energy_above_hull_meV_per_atom": 62, "magnetic_order": "antiferromagnetic"}, "notes_on_the_results": {"notes": ["They are fitted to E = −Σ J e·e over pairs of unit vectors, so a positive J favours parallel spins. There are 2 couplings, out to 8.4 Å, which take in those of longer bonds. The fit misses the energies by 0.00 meV per spin, where those energies span 2.7 meV per spin.", "All of one atom's couplings add up to: Mn +1.43 meV. In such a sum each counts as positive where it favours this order. In the model, parallel spins lie 2.7 meV per spin above this order, with the structure held.", "In the model this order is stable against every small turn, so no spiral, canting or other order lies lower.", "Couplings that oppose this order cancel 48% of those that favour it. The Monte Carlo's figure is sensitive to errors in that share."]}, "run_times": {"this_property": ["r²SCAN+U single point, 6 runs (spin-polarised): from 13 s (20 atoms, 32 k-points) to 29 s (40 atoms, 16 k-points) on 4 vCPUs (AMD EPYC), summing to 2.0 min.", "r²SCAN+U single point, 4 runs (40 atoms, 16 k-points, spin-polarised): 10 to 17 s each on 16 vCPUs (AMD EPYC), summing to 54 s.", "UppASD, classical Heisenberg Monte Carlo temperature scan with the model's ground state and spin waves (2 spins and 18 couplings per cell, supercells of some thousands of spins): 28 s on 16 vCPUs (AMD EPYC).", "Together these used 30 vCPU-minutes."]}}